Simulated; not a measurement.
{"formula": "SnCO3", "space_group": "Pnma", "property": "Mössbauer parameters", "of": {"nucleus": "119Sn"}, "method": {"name": "r²SCAN", "program": "dft", "known_error": "In our tests its isomer shifts missed 27 measured ones by 0.12 mm/s on average, and its splittings were typically a quarter off, and too large for tin(II)."}, "notes": ["The parameters are for atoms at rest. Velocities are for the γ ray of 23.87 keV. The splitting has the sign of eQVzz, for the excited level's tabulated quadrupole moment Q of −132 mb (Stone, IAEA, INDC(NDS)-0833, 2021).", "The isomer shift is against CaSnO₃ or SnO₂, from the density at the nucleus by a straight line that is fitted to the measured shifts of 27 sites. How well it ranks similar crystals hasn't been tested.", "Spin–orbit coupling is left out, which can move the gradients at and beside Sn. In our tests it moved some heavy elements' by next to nothing, and Bi's in Bi₂Se₃ by over half.", "The remaining notes are on the crystal's structure and ground state.", "The gap in r²SCAN is typically 20 to 30% too narrow, by our tests."], "caution": "The crystal's structure or ground state is in some doubt; see the notes after the results.", "structure": {"cell": {"a": 5.628, "b": 5.173, "c": 9.712}, "sites": [["Sn", "4c", 0.1442, 0.25, 0.1176], ["C", "4c", 0.1858, 0.25, 0.8316], ["O", "4c", 0.2079, 0.25, 0.7049], ["O", "8d", 0.174, 0.0381, 0.9068]], "relaxed_in": "r²SCAN", "starting_structure": "a calculated one from the Alexandria database"}, "values": {"sites": {"Sn": {"isomer_shift_mm_per_s": 3.8, "quadrupole_splitting_mm_per_s": 1.13, "Vzz_1e21_V_per_m2": -13.3, "asymmetry": 0.41, "Vzz_axis": "at 40° to its shortest bond (to O)"}}}, "ground_state": {"method": "r²SCAN", "program": "dft", "energy_above_hull_meV_per_atom": 194, "magnetic_order": "none"}, "notes_on_the_results": {"notes": ["By Löwdin's projections, Sn's valence shell holds 1.81 s and 1.17 p electrons, of which the p orbital along the axis of Vzz holds 0.49 electrons, and the two across it 0.34 each on average. These counts move charge from anions to cations, so they compare only between sites with like neighbours, and to about 0.03 electron. In our tests an imbalance of under 0.2 electron followed the gradient poorly. In a few test crystals an s electron was worth about +3.6 mm/s of shift, and a p electron −0.4.", "The remaining notes are on the crystal's structure and ground state.", "The crystal's relaxation moved far from the starting structure.", "Another structure of this formula, one built by analogy with a form of PbCO₃, in space group Pnma too but with its atoms arranged differently, lies 37 meV per atom below the crystal."]}, "run_times": {"this_property": ["r²SCAN single point with electric field gradients (20 atoms, 144 k-points): 26 s on 4 vCPUs (Intel Xeon).", "r²SCAN single point (20 atoms, 144 k-points): 35 s on 4 vCPUs (Intel Xeon).", "Together these used 4.1 vCPU-minutes."]}}